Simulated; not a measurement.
{"formula": "K4NaPu3O12", "space_group": "Im-3m", "property": "effective masses", "method": {"name": "r²SCAN without spin–orbit coupling or phonons, as the bare bands' conductivity masses, averaged over each edge's carriers at 300 K", "program": "The DFT code and BoltzTraP2 26.3.1"}, "notes": ["The distance to the next band is the least at one k-point, among the states within 0.1 eV of the edge.", "The masses are averaged over magnetic domains.", "A density-of-states mass is that of one band with both spins which would hold as many carriers.", "The moments are held in their order, which a real crystal may have lost at 300 K. Another order, even of nearly the same energy, can halve or double a heavy mass.", "The calculated cell is nearly 4 copies of a smaller one. That folds the bands, so the next band can be the same one, brought from another wavevector.", "In reality an actinide's 5f bands are much changed by spin–orbit coupling and by correlation, which are left out, so the figures for any edge that is made of them are only a rough guide.", "The remaining notes are on the crystal's structure and ground state.", "A partly filled 5f shell has several states in r²SCAN, and a calculation can end in one that is up to 0.1 eV per atom above the lowest, with another gap and another ranking of the magnetic orders.", "r²SCAN puts the filled 5f levels of plutonium too high and the empty ones too low, so the real gap may be much wider than r²SCAN's, as it was by 1.5 to 2 eV in our tests of three dioxides.", "With spin–orbit coupling a gap in r²SCAN is usually too narrow, so it needn't be nearer the real one than the gap without.", "r²SCAN can choose the wrong magnetic order, or give one to a crystal that really has none."], "caution": "Some of these results are doubtful; see the notes after them.", "values": {"electron_mass_mₑ": 2.3, "electron_density_of_states_mass_mₑ": 1.4, "effective_density_of_conduction_states_at_300_K_per_cm3": 4.3e+19, "distance_to_the_next_conduction_band_of_its_spin_eV": 0.49, "distance_to_the_conduction_bottom_of_the_other_spin_eV": 0.33, "hole_mass_mₑ": 5.4, "hole_density_of_states_mass_mₑ": 3.7, "effective_density_of_valence_states_at_300_K_per_cm3": 1.8e+20, "distance_to_the_next_valence_band_of_its_spin_eV": 0.07, "distance_to_the_valence_top_of_the_other_spin_eV": 1.01}, "structure": {"cell": {"a": 8.526}, "sites": [["K", "8c", 0.25, 0.25, 0.25], ["Na", "2a", 0, 0, 0], ["Pu", "6b", 0, 0.5, 0.5], ["O", "12d", 0.25, 0, 0.5], ["O", "12e", 0.2823, 0, 0]], "relaxed_in": "r²SCAN", "starting_structure": "a calculated one from the Alexandria database"}, "ground_state": {"method": "r²SCAN", "program": "dft", "energy_above_hull_meV_per_atom": 0, "magnetic_order": "ferrimagnetic"}, "notes_on_the_results": {"notes": ["The gap of these bands, 0.47 eV, is well under HSE06's, 2.32, so their edges may be other states than the real ones, or have other shapes.", "The remaining notes are on the crystal's structure and ground state.", "The ground state's moments on plutonium are the spins alone, without the orbital moments that spin–orbit coupling brings. The real moments on plutonium, and their order, may be quite different, or they may vanish.", "A distortion to a lower symmetry shifts atoms by up to 0.07 Å, which is averaged out in the structure that is given."], "on_the_method": {"known_error": "We have no test on magnets or on bands as narrow as its holes', whose masses depend strongly on the functional, and whose real carriers often hop as small polarons."}}, "run_times": {"this_property": ["r²SCAN single point with band energies, 6 runs (20 atoms, 108 k-points, spin-polarised): from 27 s (bands at 1 k-point) to 2.8 min (bands at 295 k-points) on 16 vCPUs, summing to 10 min.", "BoltzTraP2, band interpolation and Boltzmann transport (20 atoms, 5 bands, 354 irreducible k-points): 4 s on 4 vCPUs (AMD EPYC).", "Together these used 2.7 vCPU-hours."]}}